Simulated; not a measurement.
{"formula": "Bi2O3", "space_group": "Pccn", "property": "relaxed structure and formation energy", "method": {"name": "r²SCAN", "program": "dft", "known_error": "On oxides and halides in our tests, it missed measured formation enthalpies by 0.07 eV per atom and volumes by 1% on average. Its competing phases and elements may have used one too. Put on one zero, their energies agreed within 0.13 meV per atom in nine of ten, but about one magnetic run in fifty ended in another state."}, "notes": ["A learned potential took the relaxation's first steps, and DFT finished it. No distortion of lower symmetry was looked for, except any that an order of spins or orbitals brings, so the crystal may be unstable against one.", "The values with spin–orbit coupling rest on a further run, with no atom moved. All the others leave it out. In our tests on four compounds of Pb, formation energies lay 0.12 eV per atom below measured enthalpies on average without the coupling, and 0.03 below with it.", "The hull is built from a list of measured and predicted phases of these elements, in the same method. Most of those were relaxed by a learned potential and then loosely by DFT, which in a few left the potential's cell as it was.", "Without spin–orbit coupling, which lowers free atoms of Tl, Pb, Bi and Po, the cohesive energy is too high.", "A label such as O1 counts that element's sites, in the structure's order.", "The formation energy is relative to rhombohedral Bi and O₂ molecules."], "values": {"formation_energy_eV_per_atom": -1.28, "energy_above_hull_meV_per_atom": 0, "cohesive_energy_eV_per_atom": 3.9, "band_gap_eV": 2.7, "gap_is_direct": true, "least_direct_gap_eV": 2.7, "density_g_per_cm3": 8.51, "volume_Å3_per_atom": 18.19, "magnetic_order": "none", "formation_energy_with_spin_orbit_eV_per_atom": -1.117, "band_gap_with_spin_orbit_eV": 2.61, "least_direct_gap_with_spin_orbit_eV": 2.61, "dimensions_of_bonding": 3, "is_polar": false, "nearest_neighbours_Å": {"Bi–O": 2.09}, "neighbours": {"Bi": "5 O (3 at 2.09 to 2.18 and 2 at 2.48 to 2.57 Å)", "O1": "4 Bi (2 at 2.18 and 2 at 2.57 Å, the nearest two 121° apart)", "O2": "3 Bi (1 at 2.09, 1 at 2.18 and 1 at 2.48 Å, the nearest two 111° apart)"}, "shortest_distances_of_other_pairs_Å": {"Bi–Bi": 3.52}, "lowest_mixture_of_other_formulas": [{"formula": "Bi25O38", "space_group": "P1", "share_of_atoms": 0.995, "formation_energy_eV_per_atom": -1.247, "structure_is_from": "the Materials Project"}, {"formula": "Bi", "share_of_atoms": 0.005}], "energy_above_that_mixture_meV_per_atom": -40}, "measured": ["Measured at an unlisted temperature: a = 4.956 Å, b = 12.730 Å and c = 5.585 Å (Cornei et al., Inorganic Chemistry, 2006; COD 4332559). The relaxed volume is 3.2% larger. In the measured cell, the relaxed fractional coordinates put every atom within 0.04 Å of its measured place.", "Measured on Bi2O3 (α): band gap 2.85 eV (indirect).", "Measured on Bi2O3 (β, tetragonal, P-421c): band gap 2.58 eV.", "Measured on Bi2O3 (α, monoclinic, P21/c): band gap 2.8 eV.", "Measured on Bi2O3 (phase not stated): band gap 2.8 eV (n-type electrode).", "Measured on Bi2O3 (P21/c): cohesive energy 3.61 eV per atom (heats of formation).", "Measured on Bi2O3 (P21/c): cohesive energy 1735.6 kJ/mol, or 3.5977 eV per atom (298 K, enthalpy of atomisation at 298.15 K).", "Measured on Bi2O3 (P21/c): cohesive energy 1735.6 kJ/mol, or 3.5977 eV per atom (298.15 K, enthalpy of atomisation at 298 K).", "Measured on Bi2O3 (bismite, P21/c): density 9 g/cm³.", "Measured on Bi2O3 (α, P21/c): density 9.39 g/cm³.", "Measured on Bi2O3 (α (bismite), P21/c): density 9.371 g/cm³ (298 K, X-ray density).", "Measured on Bi2O3 (P21/c): formation enthalpy -137.1 kcal/mol, or -1.189 eV/atom (291 K).", "Measured on Bi2O3 (P21/c): formation enthalpy -573.9 kJ/mol, or -1.19 eV/atom.", "Measured on Bi2O3 (P21/c): formation enthalpy -577 kJ/mol (298 K).", "Measured: volume 17.62 Å³/atom (293 K, diffraction)."], "structure": {"cell": {"a": 5.118, "b": 12.689, "c": 5.602}, "sites": [["Bi", "8e", 0.0418, 0.1261, 0.1823], ["O", "4c", 0.25, 0.25, 0.4902], ["O", "8e", 0.1256, 0.0575, 0.8343]], "relaxed_in": "r²SCAN", "before_relaxation": {"source": "a measured one from the Crystallography Open Database", "space_group": "Pccn", "cell": {"a": 4.956, "b": 12.73, "c": 5.585}, "sites": [["Bi", "8e", 0.0351, 0.1266, 0.1828], ["O", "4c", 0.25, 0.25, 0.4949], ["O", "8e", 0.1242, 0.0587, 0.8338]]}}, "notes_on_the_results": {"notes": ["Through its 5 O, Bi shares edges with 4 Bi, and corners with 4 Bi (Bi–O–Bi 125 to 131°).", "Another structure of this formula, a measured one (COD 1526458) in space group P2_1/c, lies 3 meV per atom below the crystal, which counts as a tie, and its volume is about 8% smaller.", "The relaxed crystal is itself among the listed phases, one from the Materials Project, and the Materials Project or the COD lists a sample in its space group.", "No moments survive from a start with parallel spins.", "The band gap is direct, at Γ.", "Without spin–orbit coupling, a wide gap in r²SCAN of an oxide of Bi is typically within about 10% of the measured edge of absorption."]}, "run_times": {"relaxation_and_ground_state": ["r²SCAN single point (20 atoms, 24 k-points, spin-polarised): 8 s on 16 vCPUs (AMD EPYC).", "r²SCAN single point, 2 runs (20 atoms): 11 s (18 k-points) and 24 s (100 k-points) on 4 vCPUs.", "r²SCAN relaxation (20 atoms, 24 k-points, 8 steps): 60 s on 4 vCPUs (Intel Xeon).", "r²SCAN single point with band energies, 2 runs (20 atoms, 24 k-points): 11 s (bands at 4 k-points) and 62 s (bands at 70 k-points) on 4 vCPUs (Intel Xeon).", "r²SCAN+SOC single point with band energies (20 atoms, 18 k-points, bands at 13 k-points): 55 s on 4 vCPUs (Intel Xeon 6975P-C).", "Together these used 17 vCPU-minutes."]}}